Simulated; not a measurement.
{"subject": "A step of wet etching: the Si–O bond of Si(OH)₂–O in the ring Si(OH)₂O(SiH₂O)₂, attacked in water by HF with HCl, with 3 further water molecules", "context": "The cluster is a free molecule that stands for one site of strained SiO₂, with no lattice to hold it. The etchant is met in HF–HCl cleans. Clusters and etchants are crossed systematically, so this needn't be a workable etch, and one step's rate isn't a film's etch rate.", "cluster_smiles": "O[Si:1]1(O)O[SiH2]O[SiH2][O:2]1", "etchant_smiles": "[FH:3].Cl", "numbered_atoms": "1 is the centre, 2 leaves it, and 3 or an atom like it attacks. Protons on N, O, S and halogens are free to move, so the names are of the starting forms.", "total_charge": 0, "method": {"search": "A learned potential (OrbMol-v2), with a correction for the solvent that we fitted to DFT, searched at random for the complexes, intermediates and saddles, with protons passing directly or by way of the other molecules. It kept only paths on which the named etchant breaks the named bond, though a water may bind the centre too, and which leave the cluster's other bonds whole. So an attack by another of the molecules, on another bond or on a capping group may be faster. Most of that search ran on a quicker network that we taught to copy the potential, which then refined the lowest. All structures are closed shells, so no path by way of radicals, or of the solid's own electrons and holes, was searched.", "structures_and_vibrations": "B3LYP-D4 in PySCF, in a C-PCM continuum of water with SMD's radii (but at least 2 Å for metals), then converged the lowest candidates, followed each saddle downhill to both its ends by relaxations in short steps, and gave the vibrations, by differences of its forces. Its basis is def2-SVP on H to F, and def2-TZVP on heavier atoms without the main groups' f functions, with diffuse functions on N, chalcogens and halogens. Every structure, vibration and energy here is from DFT or beyond. ", "energies": "Final energies are single points by PySCF, in the def2-TZVPD basis with density fitting, in SMD's continuum of water at 25 °C, with SMD18's radii for Br and I and at least 2 Å for each metal. Elements past Kr have def2's scalar-relativistic core potentials, and there is no other relativity, no spin–orbit coupling and no counterpoise correction. The second continuum is C-PCM, with 1.2 times the van der Waals radii (1.32 Å for H, and at least 2.4 Å for metals) and no surface tensions. The values in a vacuum are on the same structures. There most ions with two or more negative charges don't bind their last electrons, which only the basis holds in. CCSD(T) is a composite estimate of its basis limit in a vacuum, with ωB97M-V's solvation energy added: Hartree–Fock in quadruple zeta, MP2's correlation extrapolated from triple and quadruple zeta (both by PySCF), and Psi4's DLPNO-CCSD(T) less its local MP2 in triple zeta, with its normal cut-offs, but for a tight one on pairs and looser ones on triples. The bases are jun-cc-pV(n+d)Z for H, B to F and Al to Cl, cc-pwCVnZ for the d block, and aug-cc-pwCVnZ less its highest diffuse shell for the heavier p block, with core potentials from Cu on. The d block's outer cores and the heavier p block's d shells are correlated, and other cores are frozen. On 14 small reactions of ours, the local approximation was 0.014 eV (0.6% of their mean size) from canonical CCSD(T) on average, and at most 0.04 eV (3%), and bound every complex a little too weakly.", "charges_and_bond_orders": "Charges, Wiberg's bond orders (both in intrinsic atomic orbitals) and frontier levels are ωB97M-V's in SMD. Atoms are numbered by their lines in that point's own structure, and angles are in degrees.", "free_energies": "A free energy adds to each method's energy the zero-point and thermal terms of a rigid rotor and harmonic oscillator, with Grimme's free-rotor entropy for soft modes, at 1 mol/L. Each state is the lowest arrangement that was found for it, with no symmetry number or entropy of conformers, so values are for one bond. Changes of conformer and of hydrogen bonds, the moves of protons away from an intermediate's centre or within the reactants' and products' complexes, and a metal's uptake of water are all taken to be fast.", "barriers_and_rates": "The barrier is the largest rise in free energy along the path, from the separate reactants, their complex, or any intermediate that is reached before that rise's top. B3LYP-D4, with estimated thermal terms, judges which minima off the path are so reached. But where such a minimum seemed deep enough to raise the barrier, and its way in lay within about 30 kJ/mol of that top, ωB97M-V at 25 °C settles it for all methods. Every method's barrier is along the path that is lowest by ωB97M-V, which needn't be its own lowest. Rates are Eyring's, with no tunnelling or recrossing. The continuum is that of pure water at 25 °C at every temperature, which is a rough stand-in for a hot or concentrated bath, and its own entropy is counted in the energy. Bringing molecules together costs a gas's entropy here, so a barrier from the separate reactants probably grows too fast with temperature, by roughly 15 kJ/mol in 100 K, and these rates give no reliable activation energy."}, "known_errors": "These calculations missed their check against measurements, in every method. On 31 measured rates of molecules in water, ωB97M-V's barriers are 13 kJ/mol (17%) off on average, which is over a hundredfold in rate. It orders 49 of 53 clearly different pairs of molecules' rates rightly, but its differences are about as far off as the measured ones are large. Against 19 etch rates of Si, Ge and their compounds, each taken as one site's barrier, it's 27 kJ/mol (30%) off, and orders only 16 of 21 clear pairs rightly, so it doesn't predict selectivities. Its 22 activation energies are 30 kJ/mol (51%) too low on average. No molecule tested an oxidation, fluoride's attack on Si, or any bond of Si or Ge but Si–O, and nothing tested HfO₂, ZrO₂, a low-k film or any III–V compound but AlN. For Si–O bonds, ωB97M-V's barriers are 13 kJ/mol (19%) too high on average for four methylsiloxanes with H₃O⁺ and OH⁻, but 30 (30%) too low against six etch rates of silica. In our own tests, three new searches in place of the one, with an earlier and less thorough way of following them up, moved 102 barriers by 4 kJ/mol (6%) on average, 13 of them by over 10, and by at most 26. Converging and vibrating the structures again in a triple-zeta basis on every atom moved 21 smaller cases' barriers by 1.2 kJ/mol (1.4%) on average, and by at most 4. The forces leave out the grid's response. Adding it, on a finer grid, moved 34 structures' free energies by 0.3 kJ/mol on average (0.4% of a typical barrier), and by at most 3.", "separate_reactants": {"about": "The zero of every level is the cluster alone at 1 mol/L, and the etchant together with its waters at 1 mol/L, each in the continuum. That leaves out the coming together of Cl⁻, H₃O⁺ and HF from a dilute bath, whose free energy is +45 kJ/mol by ωB97M-V at 1 mol/L, from three waters round each.", "cluster": {"centre": "Si2", "centre's_charge": 1.96, "centre's_neighbours": [{"atoms": "Si2–O8", "group": "O(Si), which leaves", "length_ang": 1.639, "bond_order": 0.71, "charge": -1.02, "hydrogen_bonds_accepted": 0}, {"atoms": "Si2–O1", "group": "OH", "length_ang": 1.625, "bond_order": 0.77, "charge": -0.91, "hydrogen_bonds_accepted": 0, "angle_from_the_leaving_atom": 112}, {"atoms": "Si2–O3", "group": "OH", "length_ang": 1.625, "bond_order": 0.77, "charge": -0.91, "hydrogen_bonds_accepted": 0, "angle_from_the_leaving_atom": 112}, {"atoms": "Si2–O4", "group": "O(Si)", "length_ang": 1.639, "bond_order": 0.71, "charge": -1.02, "hydrogen_bonds_accepted": 0, "angle_from_the_leaving_atom": 106}], "highest_filled_eV": -10.869, "lowest_empty_eV": 0.649}, "etchant_with_its_waters": {"molecules": "Cl⁻ + HF + H₃O⁺ + 2 H₂O", "highest_filled_eV": -9.801, "imaginary_modes_counted_as_real_per_cm": ["38i"]}}, "mechanism": "associative: the centre takes a new group, and the bond breaks afterwards", "lowest_path_found": [{"point": "the reactants' complex", "molecules": "Si₃H₆O₅ + HF + Cl⁻ + H₃O⁺ + 2 H₂O", "free_energy_at_25_C_kJ_per_mol": {"ωB97M-V": 19.2, "PBE0-D3(BJ)": 13.8, "r²SCAN-D4": 15.7, "LC-ωPBE-D3(BJ)": 20.1, "ωB97M-V in C-PCM": 19.5}, "energy_without_thermal_terms_by_ωB97M-V_kJ_per_mol": -47.8, "centre": "Si2", "centre's_charge": 1.95, "centre's_neighbours": [{"atoms": "Si2–O8", "group": "O(Si), which leaves", "length_ang": 1.628, "bond_order": 0.73, "charge": -1.01, "hydrogen_bonds_accepted": 0}, {"atoms": "Si2–O1", "group": "OH", "length_ang": 1.644, "bond_order": 0.71, "charge": -0.86, "hydrogen_bonds_accepted": 1, "angle_from_the_leaving_atom": 110}, {"atoms": "Si2–O3", "group": "OH", "length_ang": 1.607, "bond_order": 0.81, "charge": -0.91, "hydrogen_bonds_accepted": 0, "angle_from_the_leaving_atom": 110}, {"atoms": "Si2–O4", "group": "O(Si)", "length_ang": 1.65, "bond_order": 0.69, "charge": -1.01, "hydrogen_bonds_accepted": 1, "angle_from_the_leaving_atom": 107}]}, {"point": "saddle 1", "what": "Between the two ends of its descents, Si2–F9 forms and H23 moves from O11 to O1.", "unstable_mode_per_cm": "216i", "that_mode_mostly_changes": ["Si2–F9", "O12–H24"], "free_energy_at_25_C_kJ_per_mol": {"ωB97M-V": 58.9, "PBE0-D3(BJ)": 63.0, "r²SCAN-D4": 55.4, "LC-ωPBE-D3(BJ)": 61.7, "ωB97M-V in C-PCM": 63.3}, "energy_without_thermal_terms_by_ωB97M-V_kJ_per_mol": -1.5, "centre": "Si2", "centre's_charge": 1.91, "centre's_neighbours": [{"atoms": "Si2–O8", "group": "O(Si), which leaves", "length_ang": 1.646, "bond_order": 0.69, "charge": -1.02, "hydrogen_bonds_accepted": 0}, {"atoms": "Si2–O1", "group": "OH", "length_ang": 1.665, "bond_order": 0.67, "charge": -0.83, "hydrogen_bonds_accepted": 1, "angle_from_the_leaving_atom": 115}, {"atoms": "Si2–O3", "group": "OH", "length_ang": 1.642, "bond_order": 0.76, "charge": -0.9, "hydrogen_bonds_accepted": 0, "angle_from_the_leaving_atom": 119}, {"atoms": "Si2–O4", "group": "O(Si)", "length_ang": 1.68, "bond_order": 0.64, "charge": -1.03, "hydrogen_bonds_accepted": 0, "angle_from_the_leaving_atom": 101}, {"atoms": "Si2–F9", "group": "F", "length_ang": 2.136, "bond_order": 0.23, "charge": -0.58, "hydrogen_bonds_accepted": 1, "angle_from_the_leaving_atom": 82}], "other_changing_bonds": [{"atoms": "O1–H23", "length_ang": 1.361, "bond_order": 0.28}, {"atoms": "O11–H23", "length_ang": 1.089, "bond_order": 0.55}, {"atoms": "O12–H24", "length_ang": 1.144, "bond_order": 0.48}]}, {"point": "intermediate 1", "what": "an adduct", "molecules": "Si₃H₇O₅F + Cl⁻ + H₃O⁺ + 2 H₂O", "free_energy_at_25_C_kJ_per_mol": {"ωB97M-V": 31.7, "PBE0-D3(BJ)": 39.1, "r²SCAN-D4": 36.7, "LC-ωPBE-D3(BJ)": 38.5, "ωB97M-V in C-PCM": 27.9}, "energy_without_thermal_terms_by_ωB97M-V_kJ_per_mol": -42.3, "centre": "Si2", "centre's_charge": 1.94, "centre's_neighbours": [{"atoms": "Si2–O8", "group": "O(Si), which leaves", "length_ang": 1.658, "bond_order": 0.67, "charge": -1.01, "hydrogen_bonds_accepted": 1}, {"atoms": "Si2–O1", "group": "OH", "length_ang": 1.651, "bond_order": 0.74, "charge": -0.86, "hydrogen_bonds_accepted": 1, "angle_from_the_leaving_atom": 123}, {"atoms": "Si2–O3", "group": "OH₂", "length_ang": 2.071, "bond_order": 0.29, "charge": -0.7, "hydrogen_bonds_accepted": 0, "angle_from_the_leaving_atom": 84}, {"atoms": "Si2–O4", "group": "O(Si)", "length_ang": 1.645, "bond_order": 0.7, "charge": -1.02, "hydrogen_bonds_accepted": 0, "angle_from_the_leaving_atom": 113}, {"atoms": "Si2–F9", "group": "F", "length_ang": 1.662, "bond_order": 0.56, "charge": -0.62, "hydrogen_bonds_accepted": 0, "angle_from_the_leaving_atom": 96}]}, {"point": "saddle 2", "what": "Between the two ends of its descents, H21 moves from O1 to O13.", "unstable_mode_per_cm": "45, which isn't imaginary", "that_mode_mostly_changes": ["O13–H21", "O1–H21"], "free_energy_at_25_C_kJ_per_mol": {"ωB97M-V": 45.6, "PBE0-D3(BJ)": 46.9, "r²SCAN-D4": 41.7, "LC-ωPBE-D3(BJ)": 47.4, "ωB97M-V in C-PCM": 52.2}, "energy_without_thermal_terms_by_ωB97M-V_kJ_per_mol": -28.2, "note": "By ωB97M-V, with the thermal terms, it lies under a neighbouring minimum, and so is no barrier from that side.", "centre": "Si2", "centre's_charge": 1.93, "centre's_neighbours": [{"atoms": "Si2–O8", "group": "O(Si), which leaves", "length_ang": 1.778, "bond_order": 0.52, "charge": -1.01, "hydrogen_bonds_accepted": 1}, {"atoms": "Si2–O1", "group": "OH₂", "length_ang": 1.746, "bond_order": 0.55, "charge": -0.73, "hydrogen_bonds_accepted": 0, "angle_from_the_leaving_atom": 86}, {"atoms": "Si2–O3", "group": "OH", "length_ang": 1.673, "bond_order": 0.7, "charge": -0.88, "hydrogen_bonds_accepted": 1, "angle_from_the_leaving_atom": 91}, {"atoms": "Si2–O4", "group": "O(Si)", "length_ang": 1.651, "bond_order": 0.7, "charge": -1.01, "hydrogen_bonds_accepted": 0, "angle_from_the_leaving_atom": 96}, {"atoms": "Si2–F9", "group": "F", "length_ang": 1.691, "bond_order": 0.51, "charge": -0.64, "hydrogen_bonds_accepted": 0, "angle_from_the_leaving_atom": 170}], "other_changing_bonds": [{"atoms": "O1–H21", "length_ang": 1.127, "bond_order": 0.49}, {"atoms": "O13–H21", "length_ang": 1.298, "bond_order": 0.34}]}, {"point": "intermediate 2", "what": "an adduct", "molecules": "Si₃H₆O₅F⁻ + Cl⁻ + 2 H₃O⁺ + H₂O", "free_energy_at_25_C_kJ_per_mol": {"ωB97M-V": 46.1, "PBE0-D3(BJ)": 46.0, "r²SCAN-D4": 40.4, "LC-ωPBE-D3(BJ)": 47.6, "ωB97M-V in C-PCM": 52.2}, "energy_without_thermal_terms_by_ωB97M-V_kJ_per_mol": -29.3, "centre": "Si2", "centre's_charge": 1.92, "centre's_neighbours": [{"atoms": "Si2–O8", "group": "O(Si), which leaves", "length_ang": 1.777, "bond_order": 0.51, "charge": -1.0, "hydrogen_bonds_accepted": 1}, {"atoms": "Si2–O1", "group": "OH", "length_ang": 1.704, "bond_order": 0.62, "charge": -0.81, "hydrogen_bonds_accepted": 1, "angle_from_the_leaving_atom": 87}, {"atoms": "Si2–O3", "group": "OH", "length_ang": 1.683, "bond_order": 0.69, "charge": -0.88, "hydrogen_bonds_accepted": 1, "angle_from_the_leaving_atom": 90}, {"atoms": "Si2–O4", "group": "O(Si)", "length_ang": 1.66, "bond_order": 0.68, "charge": -1.02, "hydrogen_bonds_accepted": 0, "angle_from_the_leaving_atom": 95}, {"atoms": "Si2–F9", "group": "F", "length_ang": 1.721, "bond_order": 0.49, "charge": -0.65, "hydrogen_bonds_accepted": 0, "angle_from_the_leaving_atom": 174}]}, {"point": "saddle 3", "what": "Between the two ends of its descents, Si2–O8 breaks and H26 moves from O13 to O8.", "unstable_mode_per_cm": "469i", "that_mode_mostly_changes": ["O8–H26", "O13–H26"], "free_energy_at_25_C_kJ_per_mol": {"ωB97M-V": 40.0, "PBE0-D3(BJ)": 40.6, "r²SCAN-D4": 36.5, "LC-ωPBE-D3(BJ)": 39.8, "ωB97M-V in C-PCM": 45.7}, "energy_without_thermal_terms_by_ωB97M-V_kJ_per_mol": -23.7, "note": "By ωB97M-V, with the thermal terms, it lies under a neighbouring minimum, and so is no barrier from that side.", "centre": "Si2", "centre's_charge": 1.93, "centre's_neighbours": [{"atoms": "Si2–O8", "group": "O(Si), which leaves", "length_ang": 1.899, "bond_order": 0.41, "charge": -0.94, "hydrogen_bonds_accepted": 1}, {"atoms": "Si2–O1", "group": "OH", "length_ang": 1.66, "bond_order": 0.73, "charge": -0.91, "hydrogen_bonds_accepted": 0, "angle_from_the_leaving_atom": 89}, {"atoms": "Si2–O3", "group": "OH", "length_ang": 1.687, "bond_order": 0.65, "charge": -0.85, "hydrogen_bonds_accepted": 1, "angle_from_the_leaving_atom": 85}, {"atoms": "Si2–O4", "group": "O(Si)", "length_ang": 1.652, "bond_order": 0.68, "charge": -1.02, "hydrogen_bonds_accepted": 0, "angle_from_the_leaving_atom": 92}, {"atoms": "Si2–F9", "group": "F", "length_ang": 1.689, "bond_order": 0.52, "charge": -0.64, "hydrogen_bonds_accepted": 0, "angle_from_the_leaving_atom": 174}], "other_changing_bonds": [{"atoms": "O8–H26", "length_ang": 1.255, "bond_order": 0.37}, {"atoms": "O13–H26", "length_ang": 1.168, "bond_order": 0.46}]}, {"point": "the products' complex", "molecules": "Si₃H₇O₅F + Cl⁻ + H₃O⁺ + 2 H₂O", "free_energy_at_25_C_kJ_per_mol": {"ωB97M-V": -11.8, "PBE0-D3(BJ)": -13.7, "r²SCAN-D4": -15.2, "LC-ωPBE-D3(BJ)": -4.7, "ωB97M-V in C-PCM": -10.3}, "energy_without_thermal_terms_by_ωB97M-V_kJ_per_mol": -84.0, "centre": "Si2", "centre's_charge": 2.01, "centre's_neighbours": [{"atoms": "Si2–O8", "group": "OH(Si), which leaves", "length_ang": 4.569, "bond_order": 0, "charge": -0.87, "hydrogen_bonds_accepted": 1}, {"atoms": "Si2–O1", "group": "OH", "length_ang": 1.624, "bond_order": 0.76, "charge": -0.9, "hydrogen_bonds_accepted": 1}, {"atoms": "Si2–O3", "group": "OH", "length_ang": 1.614, "bond_order": 0.8, "charge": -0.92, "hydrogen_bonds_accepted": 0}, {"atoms": "Si2–O4", "group": "O(Si)", "length_ang": 1.613, "bond_order": 0.73, "charge": -1.02, "hydrogen_bonds_accepted": 0}, {"atoms": "Si2–F9", "group": "F", "length_ang": 1.606, "bond_order": 0.62, "charge": -0.59, "hydrogen_bonds_accepted": 0}]}], "barrier": {"at_25_C_kJ_per_mol": {"ωB97M-V": 58.9, "PBE0-D3(BJ)": 63.0, "r²SCAN-D4": 55.4, "LC-ωPBE-D3(BJ)": 61.7, "ωB97M-V in C-PCM": 63.3}, "range_over_the_methods_kJ_per_mol": 7.9, "that_range_as_percent_of_ωB97M-V's_barrier": 13, "by_ωB97M-V_it_runs": "from the separate reactants to saddle 1", "its_parts_by_ωB97M-V_kJ_per_mol": {"energy_in_a_vacuum": -29.2, "the_continuum": 27.7, "zero_point_energy": 7.0, "thermal_enthalpy": 1.0, "minus_T_times_entropy": 52.4}, "the_same_rise_by_the_structures'_B3LYP-D4_kJ_per_mol": 60.8}, "rates": [{"celsius": 25, "barrier_by_ωB97M-V_kJ_per_mol": 58.9, "log10_of_the_rate_per_second_with_1_mol_per_L_of_etchant_with_its_parts_together": {"ωB97M-V": 2.5, "PBE0-D3(BJ)": 1.8, "r²SCAN-D4": 3.1, "LC-ωPBE-D3(BJ)": 2.0, "ωB97M-V in C-PCM": 1.7}}, {"celsius": 80, "barrier_by_ωB97M-V_kJ_per_mol": 69.2, "log10_of_the_rate_per_second_with_1_mol_per_L_of_etchant_with_its_parts_together": {"ωB97M-V": 2.6, "PBE0-D3(BJ)": 2.0, "r²SCAN-D4": 3.2, "LC-ωPBE-D3(BJ)": 2.2, "ωB97M-V in C-PCM": 2.0}}], "another_path": {"mechanism": "associative: the centre takes a new group, and the bond breaks afterwards", "points": ["the reactants' complex", {"point": "saddle 4", "what": "Between the two ends of its descents, Si2–F9 forms and H20 moves from F9 to O12.", "unstable_mode_per_cm": "216i", "that_mode_mostly_changes": ["Si2–F9", "F9–H20", "O12–H20"], "free_energy_at_25_C_kJ_per_mol": {"ωB97M-V": 60.2, "PBE0-D3(BJ)": 65.0, "r²SCAN-D4": 59.8, "LC-ωPBE-D3(BJ)": 66.6, "ωB97M-V in C-PCM": 69.4}, "energy_without_thermal_terms_by_ωB97M-V_kJ_per_mol": -13.5, "centre": "Si2", "centre's_charge": 1.92, "centre's_neighbours": [{"atoms": "Si2–O8", "group": "O(Si), which leaves", "length_ang": 1.642, "bond_order": 0.7, "charge": -1.01, "hydrogen_bonds_accepted": 0}, {"atoms": "Si2–O1", "group": "OH", "length_ang": 1.638, "bond_order": 0.77, "charge": -0.9, "hydrogen_bonds_accepted": 0, "angle_from_the_leaving_atom": 119}, {"atoms": "Si2–O3", "group": "OH", "length_ang": 1.669, "bond_order": 0.67, "charge": -0.85, "hydrogen_bonds_accepted": 1, "angle_from_the_leaving_atom": 114}, {"atoms": "Si2–O4", "group": "O(Si)", "length_ang": 1.673, "bond_order": 0.65, "charge": -1.03, "hydrogen_bonds_accepted": 0, "angle_from_the_leaving_atom": 102}, {"atoms": "Si2–F9", "group": "F", "length_ang": 2.217, "bond_order": 0.2, "charge": -0.59, "hydrogen_bonds_accepted": 1, "angle_from_the_leaving_atom": 81}], "other_changing_bonds": [{"atoms": "F9–H20", "length_ang": 1.193, "bond_order": 0.36}, {"atoms": "O12–H20", "length_ang": 1.158, "bond_order": 0.47}]}, "intermediate 2", "saddle 3", "the products' complex"], "barrier_at_25_C_kJ_per_mol": {"ωB97M-V": 60.2, "PBE0-D3(BJ)": 65.0, "r²SCAN-D4": 59.8, "LC-ωPBE-D3(BJ)": 66.6, "ωB97M-V in C-PCM": 69.4}}, "net_reaction": {"about": "That bond's reaction with the neutral reagent, between separate molecules in the continuum with no explicit water, each at 1 mol/L but for water, which is pure. Against eight measured equilibria, ωB97M-V's net reactions are 28 kJ/mol (109%) too favourable for the four in which HF replaces a borate's OH, and 6 (47%) off on average for the rest. Against the NBS tables (Wagman et al., J. Phys. Chem. Ref. Data 11, Suppl. 2, 1982), ωB97M-V in SMD hydrates a lone HF 14 kJ/mol (43%) too weakly, and a water 4 kJ/mol (16%) too strongly, which by itself makes the side with HF too high.", "smiles": "F + O[Si]1(O)O[SiH2]O[SiH2]O1 >> O[SiH2]O[SiH2]O[Si](O)(O)F", "free_energy_at_25_C_kJ_per_mol": {"ωB97M-V": -20.4, "PBE0-D3(BJ)": -22.1, "r²SCAN-D4": -27.4, "LC-ωPBE-D3(BJ)": -17.2, "CCSD(T)": -19.2, "ωB97M-V in C-PCM": -19.3}, "energy_without_thermal_terms_by_ωB97M-V_kJ_per_mol": -56.4}, "other_saddles_or_held_points": {"about": "These are the structures' own B3LYP-D4 energies, with no thermal terms, above the reactants' complex. None is on the paths above.", "list": [{"between": ["the products' complex", "an adduct"], "is_a_saddle": true, "energy_kJ_per_mol": 29.3, "changing_bonds_ang": ["Si–O 2.18"]}, {"between": ["intermediate 2", "an adduct"], "is_a_saddle": true, "energy_kJ_per_mol": 32.9, "changing_bonds_ang": ["O–H 1.24", "O–H 1.18"]}]}, "starts_in_the_search": 9942, "doubts": ["Some of these results are doubtful; see the notes after them."], "series": ["Si(OH)₂ in a ring of O and SiH₂, in which what changes is the ring's size", "Si(OH)₂–O in the ring Si(OH)₂O(SiH₂O)₂ with each etchant"], "structures_ang": {"the separate cluster": ["O 1.630 1.634 1.408", "Si 0.317 0.715 1.139", "O -0.512 0.855 2.529", "O 0.708 -0.841 0.806", "Si 0.437 -1.855 -0.472", "O -0.431 -0.987 -1.577", "Si -1.015 0.557 -1.584", "O -0.547 1.238 -0.152", "H 2.289 1.741 0.706", "H -1.347 0.377 2.639", "H -0.353 -3.014 -0.019", "H 1.727 -2.257 -1.061", "H -0.416 1.307 -2.703", "H -2.487 0.531 -1.656"], "the reactants' complex": ["O -0.735 -1.302 0.920", "Si 0.501 -0.235 1.111", "O 1.708 -0.710 0.161", "O -0.026 1.286 0.750", "Si -0.088 2.698 1.632", "O 0.503 2.338 3.125", "Si 1.079 0.961 3.831", "O 0.984 -0.211 2.666", "F -2.470 -0.098 -2.470", "Cl 1.913 0.013 -2.812", "O 0.501 -2.758 -2.805", "O -0.711 1.421 -2.031", "O -1.531 -2.232 -1.422", "H -1.506 -1.246 1.509", "H 1.772 -0.463 -0.799", "H 0.767 3.705 0.980", "H -1.493 3.131 1.736", "H 2.486 1.152 4.223", "H 0.221 0.587 4.969", "H -0.587 1.481 -1.060", "H -1.953 -1.426 -1.859", "H 1.091 -3.393 -2.366", "H 1.015 -1.912 -2.856", "H 0.134 1.013 -2.365", "H -1.671 0.608 -2.272", "H -0.677 -2.477 -1.983", "H -1.225 -1.929 -0.514"], "saddle 1": ["O -0.018 -0.257 -1.411", "Si -1.167 0.262 -0.325", "O -2.495 1.047 -0.888", "O -1.908 -1.215 -0.023", "Si -1.997 -2.265 1.221", "O -1.194 -1.583 2.499", "Si -0.451 -0.115 2.623", "O -0.596 0.639 1.172", "F -0.262 2.135 -0.813", "Cl 3.763 1.212 0.213", "O 2.095 0.710 -2.182", "O 1.402 3.010 0.601", "O 0.247 -2.826 -1.943", "H 0.026 -1.245 -1.586", "H -2.334 1.963 -1.160", "H -3.407 -2.487 1.603", "H -1.339 -3.542 0.875", "H -1.122 0.692 3.661", "H 0.978 -0.317 2.936", "H 1.104 2.975 1.528", "H 0.703 -3.275 -1.213", "H 2.692 0.887 -1.373", "H 1.134 0.332 -1.834", "H 0.581 2.573 -0.066", "H 2.217 2.415 0.535", "H -0.603 -3.289 -2.018", "H 1.954 1.565 -2.628"], "intermediate 1": ["O 1.719 -1.013 -0.703", "Si 1.372 0.530 -0.230", "O -0.252 0.293 -1.493", "O 1.741 1.817 -1.185", "Si 0.880 3.208 -1.398", "O -0.207 3.286 -0.157", "Si -0.645 2.296 1.085", "O 0.213 0.886 0.901", "F 2.676 0.654 0.793", "Cl -3.000 -0.739 -0.725", "O 0.269 -3.319 -0.857", "O -0.217 -1.329 2.594", "O -1.494 -2.725 0.871", "H 2.553 -1.352 -0.339", "H -1.118 -0.110 -1.191", "H 1.804 4.353 -1.311", "H 0.157 3.190 -2.683", "H -2.088 2.015 1.017", "H -0.264 2.916 2.369", "H -0.071 -0.476 2.131", "H -1.002 -2.188 1.600", "H -0.781 -3.022 0.176", "H 0.769 -2.470 -0.924", "H -0.727 -1.112 3.390", "H -0.137 -3.456 -1.728", "H -2.081 -2.060 0.372", "H -0.067 -0.073 -2.373"], "saddle 2": ["O -0.818 1.311 -0.763", "Si -0.419 -0.258 -1.418", "O -1.305 -1.623 -1.030", "O 0.817 -0.337 -2.511", "Si 2.436 -0.532 -2.618", "O 3.015 -0.649 -1.077", "Si 2.200 -0.591 0.355", "O 0.598 -0.457 0.027", "F -1.551 0.098 -2.622", "Cl -0.821 1.918 3.626", "O -0.969 -0.642 2.165", "O -3.191 -1.022 0.986", "O 0.264 2.703 0.899", "H -1.435 1.859 -1.275", "H -0.875 -2.189 -0.372", "H 2.744 -1.775 -3.352", "H 3.036 0.645 -3.276", "H 2.661 0.590 1.118", "H 2.452 -1.835 1.111", "H -3.717 -1.771 1.311", "H -0.284 1.916 0.024", "H -0.949 0.243 2.677", "H -0.053 2.470 1.819", "H -2.803 -1.320 0.134", "H -1.919 -0.793 1.776", "H 1.230 2.597 0.910", "H -0.343 -0.558 1.374"], "intermediate 2": ["O -0.706 1.466 -0.671", "Si -0.434 -0.047 -1.408", "O -1.423 -1.377 -1.116", "O 0.818 -0.197 -2.487", "Si 2.413 -0.523 -2.586", "O 2.905 -1.000 -1.084", "Si 2.018 -1.102 0.303", "O 0.533 -0.465 0.023", "F -1.483 0.453 -2.678", "Cl -1.153 2.220 3.476", "O -0.796 -0.489 2.265", "O -2.759 -1.669 1.247", "O 0.523 2.659 1.085", "H -1.270 2.071 -1.177", "H -2.116 -1.472 -1.787", "H 2.641 -1.622 -3.545", "H 3.158 0.691 -2.978", "H 2.687 -0.320 1.365", "H 1.909 -2.524 0.694", "H -2.361 -1.616 0.340", "H 0.017 2.102 0.304", "H -0.974 0.423 2.666", "H -0.015 2.541 1.946", "H -3.580 -1.152 1.204", "H -1.691 -0.938 1.962", "H 1.403 2.267 1.236", "H -0.265 -0.380 1.403"], "saddle 3": ["O 1.025 2.743 1.277", "Si 0.677 1.908 -0.115", "O -0.903 1.660 -0.652", "O 1.898 1.182 -0.959", "Si 2.607 -0.240 -1.318", "O 2.169 -1.304 -0.134", "Si 1.199 -1.065 1.171", "O 0.374 0.352 0.931", "F 0.792 3.335 -1.013", "Cl -3.573 -1.398 1.302", "O -0.602 -2.336 -2.101", "O -2.134 -0.508 -1.153", "O -1.634 0.662 2.253", "H 1.045 2.209 2.084", "H -1.224 2.349 -1.254", "H 2.119 -0.748 -2.617", "H 4.073 -0.076 -1.317", "H 2.036 -0.967 2.385", "H 0.225 -2.168 1.280", "H -2.610 -0.843 -0.324", "H -1.441 0.540 3.199", "H -0.125 -2.877 -1.451", "H 0.084 -1.985 -2.692", "H -1.488 -1.231 -1.487", "H -1.611 0.347 -0.917", "H -0.661 0.498 1.627", "H -2.317 -0.039 1.995"], "the products' complex": ["O -0.680 0.964 1.681", "Si -1.702 -0.297 1.678", "O -2.817 -0.242 0.513", "O -0.861 -1.673 1.725", "Si 0.211 -2.735 1.087", "O 0.844 -2.126 -0.288", "Si 0.947 -1.846 -1.895", "O 0.688 -0.243 -2.216", "F -2.529 -0.276 3.055", "Cl -2.169 0.794 -2.297", "O -0.686 2.717 -0.360", "O 2.045 0.686 1.456", "O 1.679 1.727 -0.827", "H 0.824 2.249 -0.673", "H 1.393 0.950 -1.411", "H -0.506 -3.991 0.792", "H 1.302 -2.928 2.059", "H 2.327 -2.130 -2.328", "H -0.066 -2.656 -2.604", "H 1.102 0.742 1.740", "H -0.767 1.690 1.008", "H -1.250 2.282 -1.048", "H -0.936 3.654 -0.339", "H -2.601 0.057 -0.409", "H 2.544 1.232 2.084", "H -0.255 0.079 -2.283", "H 1.919 1.320 0.099"], "saddle 4": ["O -1.298 -2.287 1.788", "Si -1.127 -1.048 0.731", "O -1.228 0.513 1.314", "O -2.615 -1.159 -0.025", "Si -3.153 -1.401 -1.549", "O -1.817 -1.566 -2.513", "Si -0.212 -1.497 -2.143", "O -0.087 -1.225 -0.527", "F 0.786 -0.911 1.844", "Cl 2.532 2.622 2.920", "O 0.392 2.463 0.867", "O 2.712 0.190 1.071", "O 1.914 1.648 -1.093", "H -0.539 -2.414 2.376", "H -2.105 0.908 1.182", "H -3.951 -2.641 -1.622", "H -3.935 -0.235 -2.007", "H 0.412 -0.370 -2.867", "H 0.431 -2.780 -2.483", "H 1.758 -0.364 1.420", "H 1.076 2.553 1.621", "H 2.541 2.304 -1.441", "H -0.222 1.673 1.079", "H 1.491 1.249 -1.871", "H 2.808 0.963 1.701", "H 0.920 2.210 0.039", "H 2.515 0.603 0.190"]}, "notes_on_the_results": {"doubts": ["For saddle 2: the surface is so flat that the vibrations don't confirm it as a saddle."]}, "run_times": ["search by a learned potential (OrbMol-v2) plus a model of solvation (27 atoms): 864 s on 32 vCPUs (AMD EPYC).", "convergence of saddles, with the descents to their ends, by B3LYP-D4 in C-PCM water, in PySCF, 6 runs (27 atoms): 266 to 1,049 s each on 16 vCPUs (AMD EPYC).", "relaxation of the lowest candidates by B3LYP-D4 in C-PCM water, in PySCF, 4 runs (27 atoms): 436 to 819 s each on 16 vCPUs (AMD EPYC, Intel Xeon).", "vibrations by B3LYP-D4 in C-PCM water, in PySCF, 8 runs (27 atoms): 515 to 736 s each on 32 vCPUs (AMD EPYC, Intel Xeon).", "search by a learned potential (OrbMol-v2) plus a model of solvation, 3 runs (13 to 16 atoms): 96 to 255 s each on 16 vCPUs (Intel Xeon).", "relaxation of the lowest candidates by B3LYP-D4 in C-PCM water, in PySCF, 2 runs (14 to 16 atoms): 115 to 287 s each on 8 vCPUs (AMD EPYC, Intel Xeon).", "vibrations by B3LYP-D4 in C-PCM water, in PySCF, 2 runs (14 to 16 atoms): 156 to 163 s each on 16 vCPUs (AMD EPYC).", "relaxation of the lowest candidates by B3LYP-D4 in C-PCM water, in PySCF, 2 runs (2 to 13 atoms): 12 to 258 s each on 4 vCPUs (AMD EPYC).", "vibrations by B3LYP-D4 in C-PCM water, in PySCF, 2 runs (2 to 13 atoms): 7 to 166 s each on 4 vCPUs (AMD EPYC).", "search by a learned potential (OrbMol-v2) plus a model of solvation (2 atoms): 11 s on 4 vCPUs (AMD EPYC).", "def2-TZVPD single points in PySCF, in four functionals in SMD water, and in ωB97M-V also in C-PCM and a vacuum, 8 runs (27 atoms): 557 to 890 s each on 8 vCPUs (AMD EPYC, Intel Xeon).", "def2-TZVPD single points in PySCF, in four functionals in SMD water, and in ωB97M-V also in C-PCM and a vacuum, 4 runs (2 to 16 atoms): 11 to 259 s each on 4 vCPUs (AMD EPYC)."]}